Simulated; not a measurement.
{"formula": "MoO3", "space_group": "Pnma", "property": "a calculation that gave no result", "of": "relaxed structure and ground state", "method": {"name": "AM05", "program": "VASP 6.6.1", "in_general": "The crystal is relaxed with density functional theory in VASP, a plane-wave PAW code, using AM05, a GGA functional, with spin. DFT starts from a learned potential's guess (PET-MAD or PET-OMat) where that lies near the starting structure, and from the starting structure too where the guess goes far. A few collinear magnetic orders are tried wherever a moment survives, and the relaxation keeps the starting symmetry unless such an order lowers it. All this is at 0 K, for perfectly ordered crystals, without zero-point energy, spin–orbit coupling, a Hubbard U or long-range dispersion forces. VASP gives the energies, forces and stresses, and our own optimiser moves the atoms and the cell, with the stress corrected for the finite cutoff."}, "notes": ["Its times may leave out other runs that it had begun."], "structure": {"relaxed_in": null, "starting_structure": "a measured one from the Crystallography Open Database", "before_relaxation": {"space_group": "Pnma", "cell": {"a": 13.86, "b": 3.697, "c": 3.962}, "sites": [["Mo", "4c", 0.1013, 0.25, 0.085], ["O", "4c", 0.0881, 0.25, 0.5211], ["O", "4c", 0.2212, 0.25, 0.0348], ["O", "4c", 0.4361, 0.25, 0.5019]]}}, "notes_on_the_results": {"notes": ["The electrons did not reach self-consistency."]}, "run_times": {"this_calculation": ["VASP, AM05 single point (16 atoms, 24 k-points, spin-polarised, light settings): 7.7 min on 32 vCPUs (AMD EPYC).", "The learned potential PET-OMat, finite-difference Hessian to precondition DFT's relaxation, 2 runs (16 atoms): 7 to 10 s each on 4 vCPUs (AMD EPYC).", "VASP, AM05 relaxation, unconverged (16 atoms, 24 k-points, 26 steps): 42 min on 32 vCPUs (AMD EPYC).", "VASP, AM05 relaxation, with its SCF unconverged, 2 runs (16 atoms, 25 k-points): 16 to 35 min each on 32 vCPUs.", "VASP, check of an input that wasn't run, unfinished: 2 s on 32 vCPUs (AMD EPYC).", "Together these used 54 vCPU-hours."]}}